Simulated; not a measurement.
{"formula": "HfRh3", "space_group": "Pm-3m", "property": "relaxed structure and ground state", "method": {"name": "B3LYP", "program": "dft", "in_general": "The crystal is relaxed with density functional theory in a plane-wave PAW code, using B3LYP, a hybrid functional that was fitted to molecules, with a fifth of exact exchange, with spin. DFT starts from a learned potential's guess (PET-MAD or PET-OMat) where that lies near the starting structure, and from the starting structure too where the guess goes far. A few collinear magnetic orders are tried wherever a moment survives, and the relaxation keeps the starting symmetry unless such an order lowers it. All this is at 0 K, for perfectly ordered crystals, without zero-point energy, spin–orbit coupling, a Hubbard U or long-range dispersion forces. Here r²SCAN relaxes each crystal first and searches its magnetic orders. B3LYP then relaxes it again on a coarser k-mesh, and its energy is corrected to the usual mesh by the change that r²SCAN shows between the two. In HSE06, where we tested it, that leaves an error of about 2 meV per atom in an insulator, and up to 20 in a metal. Where both functionals give a crystal no moments and a gap of over 0.15 eV, and r²SCAN shows that the coarser mesh displaces its structure, that is corrected in the same way."}, "notes": ["B3LYP began from r²SCAN's result, and ran on a coarser k-mesh. Its energy is corrected to the usual mesh by the change that r²SCAN shows between the two, which in a metal leaves it uncertain by 5 to 20 meV per atom."], "structure": {"cell": {"a": 3.96}, "sites": [["Hf", "1a", 0, 0, 0], ["Rh", "3c", 0, 0.5, 0.5]], "relaxed_in": "B3LYP", "starting_structure": "a measured one from the Crystallography Open Database", "before_relaxation": {"space_group": "Pm-3m", "cell": {"a": 3.911}, "sites": [["Hf", "1a", 0, 0, 0], ["Rh", "3c", 0, 0.5, 0.5]]}}, "values": {"volume_Å3_per_atom": 15.53, "density_g_per_cm3": 13.03, "formation_energy_eV_per_atom": -0.932, "band_gap_eV": 0.0, "magnetic_order": "none"}, "measured": ["Measured at an unlisted temperature: a = 3.911 Å (Transactions of the American Institute of Mining, Metallurgical and Petroleum Engineers 215, 976, 1959; COD 1537856). The relaxed volume is 3.8% larger."], "notes_on_the_results": {"notes": ["Relaxed HfRh₃: space group Pm-3m, 4 atoms in the primitive cell, 15.53 Å³ per atom, 13.03 g/cm³", "Neighbours: Hf has 12 Rh at 2.80 Å [cuboctahedron]. Rh has 4 Hf at 2.80 Å and 8 Rh at 2.80 Å [cuboctahedron]. The shortest Hf–Hf distance is 3.96 Å.", "Formation energy: −0.932 eV per atom, from hcp Hf (space group P6_3/mmc) and fcc Rh (space group Fm-3m).", "Magnetism: no moments. No lower state with moments came from a search in r²SCAN, or from a start with high spins in B3LYP.", "r²SCAN had relaxed the crystal to 15.01 Å³ per atom.", "Band gap (B3LYP): none, so it is a metal."]}, "run_times": {"this_calculation": ["r²SCAN single point, 18 runs: from 1 s (4 atoms, 9×9×9 k-mesh, light settings) to 52 s (8 atoms, 432 k-points, spin-polarised, light settings) on 4 vCPUs, summing to 3.5 min.", "r²SCAN relaxation, 2 runs (4 atoms, 4 steps): 6 s (686 k-points) and 15 s (3,456 k-points) on 4 vCPUs (AMD EPYC).", "B3LYP single point, 3 runs (4 atoms, 500 k-points): from 24 s to 3.2 min (spin-polarised) on 16 vCPUs, summing to 5.6 min.", "B3LYP relaxation (4 atoms, 500 k-points, 5 steps): 2.0 min on 16 vCPUs (AMD EPYC).", "Together these used 2.3 vCPU-hours."]}}